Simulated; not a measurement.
{"material": "amorphous SiO₂/largely crystalline HfO₂ with an oxide layer of 75% V and 25% Mg", "family": "dipole layers between amorphous silica and largely crystalline hafnia", "design": {"dopant": "Mg", "codopant": "V", "share": 75}, "added_cations_1e14_per_cm2": {"Mg": 1.81, "V": 5.44}, "method": "Learned potentials made this structure. NEP89 quenched the two films, and PET-MAD relaxed them, and then, with every mass set to 25 u, melted the middle of the stack at 5000 K, held it at 3200 K for 4.5 ps, cooled it to 1400 K in 9 ps and then to 100 K, and relaxed it. r²SCAN at 500 eV (PAW, Γ point, dipole correction) then relaxed it for up to 12 steps, towards 0.12 eV/Å. Atoms tagged 0 stayed where the potentials put them, and those tagged 2 moved as one body. The undoped stacks' and crystalline oxides' values were calculated beforehand in the DFT code, with the same PAW files. A threshold shift is the vacuum step of a blank, which is the same stack with a layer of HfO₂, less this stack's.", "check_against_measurements": "This method missed its check: for six elements, differences between mean shifts were 0.32 V off, where 0.25 was allowed and predicting no change gives 0.44. That supports a large change's direction, and not its size. The other quantities are unchecked. No measured shift was compared for V.", "limits": "There is no silicon channel, gate metal or fixed charge, and the layer was put at the interface by hand. The potentials have no explicit long-range electrostatics. PET-MAD's energies favour large dipoles more than r²SCAN's do, so it probably exaggerates differences between layers. The slab's free faces can set its gap. The melt's height is fixed by an assumed volume for each oxide, which the added thickness mostly repeats.", "note": "This is one small glass. Its step scatters from glass to glass by 0.6 to 1.2 V, depending on the layer, so only the mean of many is a prediction. A state's shares are as the DFT code divides it among the atoms, and another division would give other shares.", "zero_of_the_shifts": "The blank only adds HfO₂ to HfO₂, which should shift nothing, yet its vacuum step lies 0.26 ± 0.05 V from that of the stack with no layer, for an unknown cause. So the zero of these shifts is unsure by about that much, and those from the blank were mostly more negative than the measured ones. This layer's mean shift is negative from the blank and positive from the stack with no layer, so the calculation doesn't show which way it moves a threshold.", "threshold_shift_of_all_cells_V": {"mean": -0.154, "standard_error": 0.07, "cells": 122, "mean_from_the_stack_with_no_layer": 0.121}, "r2SCAN": {"vacuum_step_hafnia_less_silica_eV": -0.139, "slab_gap_eV": 2.187, "highest_filled_state_shares": {"O": 0.96, "Si": 0.0, "Hf": 0.01, "V": 0.02, "Mg": 0.0}, "lowest_empty_state_shares": {"O": 0.25, "Si": 0.0, "Hf": 0.01, "V": 0.74, "Mg": 0.0}, "threshold_shift_V": -1.557, "largest_force_left_eV_per_angstrom": 0.073, "dopants": {"Mg": {"effective_coordination_number": 3.91, "oxygen_bond_angstrom": 2.018, "share_of_its_oxygens_on_Si": 0.62, "share_of_its_oxygens_on_Hf": 0.0}, "V": {"effective_coordination_number": 3.53, "oxygen_bond_angstrom": 1.697, "share_of_its_oxygens_on_Si": 0.0, "share_of_its_oxygens_on_Hf": 0.42}}, "Si_O_Si_bridges": 48, "oxygens_on_one_Si": 1, "O_O_bonds": 0}, "structure_from_the_learned_potentials": {"cell_angstrom": [10.5, 10.5, 30.0], "elements": "O O O O O Si Si O O O O O O O Si O O Si O O O Si Si Si Si O O Si O O O Si O Si O O O O O O O Si O O O Si O Si O O Si Si O O Si O Si O O Si Si O O O Si O Si O O Si O Si O O O O Hf Hf O Hf Hf O O O O O O O O Hf O O Hf Hf O Hf O Hf Hf O O O Hf O Hf Hf O Hf O Hf O O O O Hf O Hf Hf O Hf O Hf O Hf O O O O O O O O O O O O O O O Hf Hf Hf O O V Mg O O O O O O V O O V O O O O V O V O O O Mg V O", "tags": "0001000011000001111000010111010011111001001001101011111011010011100111102112122122111112222121222111112112221121221212221112111222121122212121121111111111111111111111111", "positions_angstrom": [[8.595, 2.858, 5.423], [7.49, 2.323, 7.733], [4.572, 2.184, 8.018], [4.44, 6.423, 12.21], [8.938, 7.068, 8.675], [7.246, 3.088, 6.324], [4.482, 1.883, 6.429], [7.182, 4.684, 6.607], [7.395, 3.239, 11.97], [4.26, 8.198, 10.424], [0.291, 10.341, 8.088], [3.583, 8.041, 5.971], [9.866, 8.601, 6.382], [5.073, 6.066, 6.536], [10.054, 2.414, 6.025], [9.918, 5.095, 12.022], [1.995, 5.521, 12.255], [4.877, 1.628, 9.475], [3.742, 2.176, 10.481], [5.875, 2.416, 5.744], [7.478, 7.368, 6.573], [3.532, 6.531, 6.575], [8.811, 2.454, 8.656], [4.514, 8.033, 12.037], [6.568, 6.095, 7.11], [8.892, 3.656, 9.685], [4.888, 0.015, 9.55], [3.892, 2.22, 12.108], [2.935, 6.519, 8.096], [3.456, 4.988, 10.146], [10.207, 0.818, 5.688], [3.209, 9.513, 6.559], [3.867, 3.784, 12.486], [10.231, 8.829, 11.949], [1.523, 8.029, 14.98], [9.746, 2.798, 12.018], [9.04, 1.149, 9.611], [2.65, 5.409, 5.762], [6.499, 6.269, 8.731], [6.327, 2.01, 10.06], [4.184, 0.282, 6.184], [2.167, 3.931, 6.303], [0.975, 5.669, 9.833], [8.343, 9.506, 8.2], [10.048, 2.59, 7.636], [7.71, 6.693, 9.765], [5.346, 1.601, 12.51], [9.527, 10.202, 9.098], [7.898, 5.551, 10.854], [0.786, 3.398, 5.599], [3.497, 5.178, 11.766], [2.37, 10.151, 12.212], [9.932, 9.62, 10.538], [2.43, 10.04, 10.58], [0.67, 5.884, 11.422], [2.064, 4.099, 7.937], [3.659, 9.482, 9.658], [0.747, 9.956, 12.601], [1.741, 9.798, 5.964], [8.744, 4.044, 11.29], [8.673, 8.107, 7.406], [3.147, 9.31, 8.161], [0.439, 7.468, 11.675], [5.929, 8.747, 12.483], [7.355, 9.12, 11.831], [3.262, 2.797, 5.898], [2.335, 5.307, 9.008], [7.443, 8.172, 10.509], [7.539, 0.349, 11.768], [6.683, 1.843, 11.638], [8.772, 8.844, 12.658], [0.245, 10.005, 6.498], [3.934, 2.737, 24.51], [5.022, 2.724, 20.91], [5.024, 4.373, 18.963], [1.493, 2.736, 24.571], [8.994, 1.006, 20.379], [2.642, 4.486, 24.145], [9.142, 7.985, 22.556], [0.98, 9.595, 19.206], [0.054, 6.235, 23.046], [9.183, 9.74, 24.506], [5.026, 6.215, 20.83], [2.559, 6.186, 20.757], [1.377, 9.744, 17.175], [7.754, 9.65, 20.671], [2.494, 2.524, 20.168], [9.182, 2.74, 24.509], [6.741, 2.738, 24.564], [2.641, 0.985, 24.144], [6.422, 0.988, 22.745], [7.712, 6.266, 20.651], [7.888, 4.487, 24.138], [3.602, 4.387, 20.353], [1.493, 9.734, 24.569], [0.056, 2.737, 23.04], [9.145, 0.994, 22.553], [0.844, 2.93, 18.804], [3.816, 1.061, 20.474], [10.285, 9.639, 20.897], [9.015, 8.288, 16.154], [2.665, 0.192, 15.097], [2.642, 7.984, 24.146], [9.637, 3.014, 17.399], [1.104, 6.221, 19.32], [5.304, 6.238, 23.036], [6.418, 4.488, 22.747], [7.889, 7.986, 24.138], [5.158, 8.059, 19.048], [6.418, 2.701, 18.975], [3.894, 0.988, 22.559], [5.619, 6.28, 17.118], [6.742, 6.238, 24.562], [3.935, 9.74, 24.516], [8.844, 7.926, 20.496], [3.893, 7.992, 22.559], [3.688, 7.956, 20.423], [7.891, 0.988, 24.136], [1.17, 0.986, 22.755], [0.057, 9.735, 23.04], [10.302, 6.35, 20.951], [8.839, 4.465, 20.468], [5.159, 7.027, 14.631], [5.304, 2.737, 23.037], [7.52, 4.522, 18.887], [10.248, 2.765, 20.833], [7.75, 2.683, 20.557], [1.168, 4.488, 22.759], [1.495, 6.235, 24.577], [3.938, 6.238, 24.513], [2.574, 9.937, 20.358], [6.743, 9.738, 24.564], [8.476, 5.756, 16.798], [5.076, 9.77, 20.928], [9.139, 4.493, 22.554], [3.891, 4.491, 22.556], [9.183, 6.237, 24.518], [5.068, 0.926, 18.891], [1.17, 7.982, 22.757], [6.326, 9.77, 19.28], [5.304, 9.738, 23.041], [6.214, 6.128, 19.131], [3.488, 2.868, 15.105], [6.42, 7.988, 22.747], [2.217, 2.007, 15.538], [10.219, 3.705, 13.774], [7.606, 0.858, 18.845], [8.659, 3.685, 15.025], [0.499, 6.518, 17.136], [2.198, 4.594, 18.829], [0.082, 0.928, 19.051], [3.835, 8.546, 16.482], [8.372, 3.816, 16.646], [0.517, 5.398, 14.644], [10.23, 4.686, 19.076], [1.345, 6.366, 15.644], [2.768, 1.163, 12.635], [7.669, 7.853, 18.572], [0.898, 2.423, 14.603], [2.968, 5.836, 15.918], [2.363, 9.271, 15.931], [6.927, 2.928, 17.005], [9.039, 7.263, 17.349], [10.143, 7.96, 18.89], [2.244, 7.909, 18.974], [1.888, 2.243, 17.241], [9.58, 1.003, 11.672], [4.481, 6.873, 16.051], [3.327, 8.94, 12.753]]}, "structure_after_r2SCAN": {"cell_angstrom": [10.5, 10.5, 30.0], "elements": "O O O O O Si Si O O O O O O O Si O O Si O O O Si Si Si Si O O Si O O O Si O Si O O O O O O O Si O O O Si O Si O O Si Si O O Si O Si O O Si Si O O O Si O Si O O Si O Si O O O O Hf Hf O Hf Hf O O O O O O O O Hf O O Hf Hf O Hf O Hf Hf O O O Hf O Hf Hf O Hf O Hf O O O O Hf O Hf Hf O Hf O Hf O Hf O O O O O O O O O O O O O O O Hf Hf Hf O O V Mg O O O O O O V O O V O O O O V O V O O O Mg V O", "tags": "0001000011000001111000010111010011111001001001101011111011010011100111102112122122111112222121222111112112221121221212221112111222121122212121121111111111111111111111111", "positions_angstrom": [[8.595, 2.858, 5.423], [7.49, 2.323, 7.733], [4.572, 2.184, 8.018], [4.428, 6.411, 12.213], [8.938, 7.068, 8.675], [7.246, 3.088, 6.324], [4.482, 1.883, 6.429], [7.182, 4.684, 6.607], [7.365, 3.257, 11.964], [4.229, 8.189, 10.422], [0.291, 10.341, 8.088], [3.583, 8.041, 5.971], [9.866, 8.601, 6.382], [5.073, 6.066, 6.536], [10.054, 2.414, 6.025], [9.912, 5.052, 11.988], [1.977, 5.527, 12.253], [4.854, 1.637, 9.49], [3.721, 2.183, 10.497], [5.875, 2.416, 5.744], [7.478, 7.368, 6.573], [3.532, 6.531, 6.575], [8.811, 2.454, 8.656], [4.482, 8.017, 12.035], [6.568, 6.095, 7.11], [8.885, 3.658, 9.68], [4.859, 0.024, 9.577], [3.867, 2.208, 12.131], [2.935, 6.519, 8.096], [3.445, 4.98, 10.153], [10.207, 0.818, 5.688], [3.209, 9.513, 6.559], [3.829, 3.772, 12.508], [10.199, 8.807, 11.949], [1.337, 7.832, 15.01], [9.694, 2.756, 12.018], [9.04, 1.146, 9.605], [2.65, 5.409, 5.762], [6.499, 6.269, 8.731], [6.306, 2.02, 10.066], [4.184, 0.282, 6.184], [2.167, 3.931, 6.303], [0.974, 5.677, 9.824], [8.343, 9.506, 8.2], [10.048, 2.59, 7.636], [7.704, 6.698, 9.765], [5.33, 1.602, 12.51], [9.527, 10.202, 9.098], [7.896, 5.557, 10.848], [0.786, 3.398, 5.599], [3.478, 5.168, 11.777], [2.343, 10.124, 12.224], [9.918, 9.603, 10.533], [2.399, 10.027, 10.588], [0.653, 5.866, 11.416], [2.064, 4.099, 7.937], [3.634, 9.483, 9.668], [0.717, 9.935, 12.599], [1.741, 9.798, 5.964], [8.728, 4.031, 11.287], [8.673, 8.107, 7.406], [3.147, 9.31, 8.161], [0.395, 7.444, 11.675], [5.895, 8.737, 12.475], [7.319, 9.12, 11.826], [3.262, 2.797, 5.898], [2.335, 5.307, 9.008], [7.419, 8.172, 10.504], [7.506, 0.34, 11.752], [6.666, 1.849, 11.643], [8.738, 8.843, 12.651], [0.245, 10.005, 6.498], [3.799, 2.43, 24.589], [4.897, 2.432, 20.982], [4.913, 4.08, 19.022], [1.358, 2.43, 24.65], [8.883, 0.705, 20.451], [2.507, 4.179, 24.224], [9.007, 7.679, 22.635], [0.859, 9.298, 19.284], [-0.082, 5.928, 23.125], [9.048, 9.434, 24.586], [4.896, 5.906, 20.893], [2.438, 5.885, 20.838], [1.219, 9.476, 17.238], [7.635, 9.331, 20.726], [2.379, 2.214, 20.205], [9.047, 2.433, 24.588], [6.606, 2.431, 24.642], [2.506, 0.679, 24.223], [6.287, 0.682, 22.824], [7.574, 5.967, 20.738], [7.753, 4.181, 24.217], [3.496, 4.09, 20.424], [1.357, 9.427, 24.648], [-0.08, 2.431, 23.119], [9.01, 0.687, 22.632], [0.739, 2.64, 18.855], [3.696, 0.766, 20.558], [10.164, 9.326, 20.959], [8.902, 7.981, 16.234], [2.477, -0.034, 15.107], [2.506, 7.678, 24.225], [9.542, 2.737, 17.425], [1.001, 5.915, 19.402], [5.168, 5.931, 23.115], [6.283, 4.182, 22.826], [7.754, 7.68, 24.217], [5.052, 7.764, 19.132], [6.311, 2.399, 19.057], [3.759, 0.682, 22.638], [5.484, 6.046, 17.169], [6.607, 5.932, 24.641], [3.8, 9.434, 24.595], [8.727, 7.608, 20.574], [3.758, 7.685, 22.638], [3.572, 7.66, 20.502], [7.756, 0.682, 24.215], [1.035, 0.68, 22.834], [-0.078, 9.429, 23.119], [10.174, 6.045, 21.021], [8.727, 4.164, 20.545], [5.083, 6.928, 14.711], [5.169, 2.431, 23.116], [7.409, 4.221, 18.968], [10.127, 2.465, 20.899], [7.634, 2.379, 20.634], [1.033, 4.182, 22.838], [1.359, 5.928, 24.656], [3.802, 5.931, 24.592], [2.458, 9.647, 20.411], [6.607, 9.432, 24.643], [8.387, 5.429, 16.863], [4.951, 9.473, 21.002], [9.004, 4.187, 22.633], [3.755, 4.185, 22.635], [9.048, 5.93, 24.597], [4.958, 0.637, 18.979], [1.035, 7.675, 22.836], [6.197, 9.484, 19.362], [5.168, 9.432, 23.12], [6.099, 5.82, 19.203], [3.402, 2.609, 15.115], [6.284, 7.682, 22.826], [2.101, 1.789, 15.549], [10.099, 3.534, 13.841], [7.502, 0.562, 18.92], [8.524, 3.398, 15.045], [0.416, 6.222, 17.174], [2.096, 4.301, 18.896], [-0.019, 0.637, 19.125], [3.658, 8.333, 16.556], [8.26, 3.513, 16.68], [0.416, 5.192, 14.648], [10.122, 4.384, 19.148], [1.236, 6.152, 15.668], [2.755, 1.13, 12.641], [7.574, 7.494, 18.62], [0.801, 2.225, 14.588], [2.872, 5.65, 15.902], [2.192, 9.048, 15.971], [6.823, 2.638, 17.07], [8.942, 6.947, 17.424], [10.029, 7.644, 18.945], [2.126, 7.611, 19.06], [1.778, 1.987, 17.251], [9.584, 0.954, 11.7], [4.37, 6.694, 16.109], [3.284, 8.902, 12.754]]}, "run_times": ["melt and quench of 2 cells with the learned potential PET-MAD, 64 runs (169 atoms): 4,422 to 5,879 s each on 4 vCPUs (AMD EPYC).", "r²SCAN relaxation, 128 runs (169 atoms): 109 to 1,428 s each on 16 vCPUs (AMD EPYC, Intel Xeon).", "HSE06 single point, 4 runs (169 atoms): 686 to 1,022 s each on 16 vCPUs (AMD EPYC)."]}